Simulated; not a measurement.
{"formula": "Cu2Ga2TeS3", "space_group": "C2", "property": "point defect", "of": {"defect": "Te vacancy"}, "method": {"name": "DD-RSH-CAM supercell at one k-point, with the atoms held where r²SCAN left them after a search in PBEsol, and corrected for its size", "program": "VASP 6.6.1, with our DFT code for the band gap and the permittivities, our DFT code for the step to the valence-band top, and pydefect 0.10.1 for the correction", "known_error": "Seven anion vacancies' levels were 0.2 eV from measured ones on average. Any check of this hybrid's levels against measurement, here or in the notes, used r²SCAN's step from the supercell's highest filled level to the valence-band top. None was repeated with the hybrid's own step, which is used here. That step is calculated in our DFT code, and is taken to be the same in VASP."}, "notes": ["Charges from +2 to −2 were calculated, in a supercell of 48 atoms whose images lie 10.3 Å apart. There, at one mean-value k-point, away from Γ, VASP relaxed 13 defect structures with PBEsol, and then, with r²SCAN, the best at each charge that the defect held. A relaxation stops, often at its first step in the second functional, once it is predicted to gain under 4 meV more in the first or 8 meV in the second, and that gain is counted. One that runs out of steps may have up to 50 meV left. The size correction (after Kumagai and Oba) uses a static permittivity of 10.7 to 11.6 by axis.", "The remaining notes are on the crystal's structure and ground state.", "r²SCAN puts Cu's and Ag's filled d levels too high, so such a compound's gap is typically 0.6 to 1.1 eV too narrow, and can close."], "caution": "Some of these results are doubtful; see the notes after them.", "structure": {"cell": {"a": 12.141, "b": 5.484, "c": 5.513, "beta": 116.31}, "sites": [["Cu", "4c", 0.1382, 0, 0.8629], ["Ga", "4c", 0.1301, 0.5417, 0.3961], ["Te", "2a", 0, 0.2593, 0], ["S", "2b", 0, 0.78, 0.5], ["S", "4c", 0.25, 0.2769, 0.746]], "relaxed_in": "r²SCAN", "starting_structure": "a calculated one from the Open Quantum Materials Database"}, "values": {"host_band_gap_eV": 2.23, "stable_charges": [2, 0, -1, -2], "further_charges_may_be_stable": true, "transition_levels": [{"charges": "+2/0", "above_valence_band_eV": 0.46, "below_conduction_band_eV": 1.77}, {"charges": "0/-1", "above_valence_band_eV": 1.9, "below_conduction_band_eV": 0.33}, {"charges": "-1/-2", "above_valence_band_eV": 2.03, "below_conduction_band_eV": 0.2}]}, "ground_state": {"method": "r²SCAN", "program": "our DFT code", "energy_above_hull_meV_per_atom": 42, "magnetic_order": "none"}, "notes_on_the_results": {"notes": ["VASP then ran DD-RSH-CAM on five of the defect's structures and on the perfect cell, with the atoms held. Those are the states that were stable in r²SCAN or might become so, and the hybrid hasn't tested any other charge. The valence-band top is the perfect cell's highest level, moved by DD-RSH-CAM's own step from its k-point to the true top, and the gap of 2.2 eV is DD-RSH-CAM's by our DFT code. These values leave out spin–orbit coupling, which narrows the ground state's gap by 0.02 eV. The step from the perfect cell's highest filled level to the valence-band top is 0.12 eV, by two DD-RSH-CAM runs in our DFT code on r²SCAN's structures: the perfect supercell at its one k-point, and the crystal's own cell on a k-mesh. Having only one k-point shifts that level, usually downwards through the exact exchange, and counting the step from it cancels that error. DD-RSH-CAM's share of exact exchange falls from 100% at short range to 12% at long range, which is the inverse of the crystal's electronic permittivity, and is half way between at 0.4 Å. In our tests DD-RSH-CAM gives Cu₂O its measured gap, but makes those of CuCl, CuBr and CuI 0.5 to 0.8 eV too wide.", "As the Fermi level rises through the gap, the defect's charge goes from +2 to 0, then −1, then −2. (+2/0) lies 0.46 eV above the valence-band top and 1.77 eV below the conduction-band bottom. It takes more than one electron at once (negative U), and there the charge +1 lies 1.04 eV higher. (0/−1) lies 1.90 eV above the valence-band top and 0.33 eV below the conduction-band bottom. (−1/−2) lies 2.03 eV above the valence-band top and 0.20 eV below the conduction-band bottom.", "At a charge of +2, its 2 nearest Cu (at first 2.56 Å away) move about 0.3 Å outwards, and its 2 nearest Ga (at first 2.57 Å away) move about 0.75 Å outwards. At a charge of 0, its 2 nearest Cu (at first 2.56 Å away) move about 0.25 Å outwards, and its 2 nearest Ga (at first 2.57 Å away) move about 0.55 Å inwards. At a charge of −1, with one unpaired electron and 52% of the atoms' spin on two Ga, its 2 nearest Cu (at first 2.56 Å away) move about 0.2 Å outwards, and its 2 nearest Ga (at first 2.57 Å away) move about 0.65 Å inwards. At a charge of −2, its 2 nearest Cu (at first 2.56 Å away) move about 0.15 Å outwards, and its 2 nearest Ga (at first 2.57 Å away) move about 0.75 Å inwards.", "That near the conduction-band bottom, and at so high a charge, (−1/−2) may not lie in the gap at all, given the error of the correction for the cell's size.", "The study in r²SCAN has these doubts, which the hybrid hasn't tested. With the Fermi level at the conduction-band bottom, S on Te's site and a distant vacancy of S together cost 0.5 eV less, so there this vacancy may turn into such a pair.", "The charge −1 is stable by only 0.06 eV, which is within this method's error, so it may not be stable at all.", "Separate calculations, on this crystal or similar ones, suggest that, at a charge of 0, −1 or −2, the vacancy may have a lower structure than this search found, in which an atom of another element has left its own site for the empty one. So a level may be off by some tenths of an eV. The values and notes are for the structures that were found, which may persist behind a barrier that wasn't calculated."]}, "run_times": {"this_property": ["Our DFT code, r²SCAN DFPT permittivity and Born charges with their ground state (8 atoms, 128 k-points, 432-point k-mesh for the density and further k-points of its own for the field's response): 2.0 min on 16 vCPUs (AMD EPYC).", "Our DFT code, RPA@r²SCAN dielectric matrix at one q-point with its ground state (8 atoms, 4 k-points, 686 empty bands, 150 eV screening cutoff): 11 s on 16 vCPUs (AMD EPYC).", "Our DFT code, DD-RSH-CAM single point (8 atoms, 5×5×5 k-mesh): 2.2 min on 16 vCPUs (AMD EPYC).", "Our DFT code, DD-RSH-CAM's screened stand-in single point with band energies (8 atoms, 5×5×5 k-mesh, bands at 3 k-points): 2.5 min on 16 vCPUs (AMD EPYC).", "Our DFT code, r²SCAN single point (8 atoms, 60 k-points): 8 s on 4 vCPUs (AMD EPYC).", "Our DFT code, HSE06 single point with band energies (8 atoms, 5×5×5 k-mesh, bands at 3 k-points): 2.5 min on 16 vCPUs (AMD EPYC).", "Our DFT code, r²SCAN single point with band energies (8 atoms, 128 k-points, bands at 4 k-points): 13 s on 4 vCPUs (AMD EPYC).", "Our DFT code, r²SCAN DFPT Γ-point phonons, permittivity and Born charges with their ground state (8 atoms, 128 k-points, 432-point k-mesh for the density and further k-points of its own for the field's response): 2.4 min on 16 vCPUs (AMD EPYC).", "pydefect, finite-size charge corrections, 20 runs: 2 to 3 s each on 4 vCPUs (AMD EPYC), summing to 46 s.", "Our DFT code, DD-RSH-CAM single point of the perfect supercell for the step to the valence-band top (48 atoms, 1 k-point): 32 s on 16 vCPUs (Intel Xeon).", "Our DFT code, DD-RSH-CAM single point with band edges for the step to the valence-band top (8 atoms, 125 k-points): 41 s on 16 vCPUs (Intel Xeon).", "Its runs, timed or not, include those on the perfect crystal, and the semilocal search for the defect's structures."]}}